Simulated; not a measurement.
{"step": "MoF5* → MoF4* + F*", "covered_by": "I*, 7 in the cell, or 5.6 a nm²", "face": "tetragonal MoSi₂(112)", "about": "Part of a network of reactions for the thermal atomic layer deposition of MoSi2 on itself. The slab was cut from the crystal at rev-vdW-DF2's lattice (a = 3.215, c = 7.867 Å), and is 8.3 Å thick, with its lowest 57% of atoms held and Si outermost. In rev-vdW-DF2 it had the lowest surface energy of 19 endings of 9 low-index faces that aren't polar, each in its smallest cell, at chemical potentials midway between those of the film's equilibria with its two neighbouring solids. In rev-vdW-DF2's tests of this slab with Cl, CO and an adatom, a finer k-mesh than the energies' moved an energy of adsorption by up to 0.02 eV (1.8%), a wider cell (where the site was the same) by 0.03 eV (2.3%), and more held layers by 0.09 eV (7.4%), where the percentages are of those energies' mean size. Its outer atoms shift off their symmetric places, in patterns that lie within 0.02 eV a cell of one another. The film is taken to be this form of the crystal, though it may grow in another, or be amorphous.", "method": "Plane-wave PAW DFT in our DFT code. rev-vdW-DF2 made the structures and vibrations, from starts that learned potentials proposed, and r²SCAN+rVV10, optB88-vdW and RPBE are single points on those structures. optB88-vdW is close kin to rev-vdW-DF2, so their agreement shows little. RPBE has no dispersion, so it binds large fragments too weakly, to the slab and to each other. A star marks what is adsorbed. Energies are electronic, with no zero-point energy unless they say so. PET-MAD ran with D3 dispersion. The slab is Mo24Si60, with its lowest 48 atoms held, in a cell of 1.24 nm² by 25 Å, with a dipole correction. Its k-mesh is 2×2 shifted for structures and 3×3 for energies, which are extrapolated from a Gaussian smearing of 0.2 eV. Each energy had a search for lower electronic states. rev-vdW-DF2's also tested for a magnet, and the other methods have spin only where it found one. In a bond or a structure the slab's atoms are marked (s) and the layer's (l), and z is from the slab's highest atom under the layer alone. Atoms count as bonded within 1.22 times the sum of their covalent radii plus 0.1 Å, and hollows of different stacking aren't told apart. Wavenumbers are with the slab held still, so by the reduced mass the stretch of a bond to one of its atoms is too low, by up to about half where that atom is much the lighter. The layer is held still too, so the stretch of a heavy atom's bond to one of its light atoms can be several times too low. The layer's copies are spectators, and whatever the equation names is added to them. Every structure has that same count, which stay whole on the slab but are arranged anew, and its energy is taken against the layer alone, as its own search arranged it, which needn't be the lowest way. What is added can squeeze the spectators into the rest of a small cell, which can cost more than on a wide face at this coverage. Only a metal atom that is added, bare or in a complex, may bond to spectators, and not if one of its ligands is their like. Any other bond to one counts as another species, and so as another step. Whether such a layer would form, or last at a process's temperature, isn't tested here. Each reactant and product is at its lowest found, in a cell of its own with the whole layer. But MoF5* was sought by landing the free molecule, so a lower form may lie behind a barrier. A path may pass through such a form, and the values still count from the given one.", "the_layer_alone_in_rev-vdW-DF2": {"copies_by_their_bonds": {"I to 1 Si": 6, "I to 1 Mo and 2 Si": 1}, "it_rebuilds_the_face": "It moves atoms of the slab by up to about 1.0 Å."}, "search": "The learned potential PET-MAD began 18 scans and 40 guesses with the bonds half made, tried tops in 80 further arrangements of the spectators, and refined the lowest. DFT tried 1 of its lowest paths, and a lower one may exist. Moves between sites, of the spectators too, are taken to be faster than the step.", "known_errors": ["Against 15 barriers of small molecules on Ru, Rh, Ir and NiAl, derived from measurements (three are those of functionals that match molecular beams, one of them RPBE), the mean absolute error was 0.41 eV (46% of the mean size) in rev-vdW-DF2, 0.50 (55%) in r²SCAN+rVV10, 0.35 (39%) in optB88-vdW and 0.16 (18%) in RPBE. On average rev-vdW-DF2 put the 7 from the gas 0.56 eV (77%) too low, the 5 splittings on the surface 0.29 eV (31%) too low and the 3 recombinations 0.28 eV (22%) too high. In rev-vdW-DF2, 29 differences between them of over 0.2 eV (0.87 on average) were 58% off, and 86% had the right sign. So rev-vdW-DF2 missed our pass mark (0.2 eV and 25%, with differences under 50% off and 85% right in sign). RPBE met it. Trends between faces are barely tested. No measured case had a halogen, a precursor or a large ligand, or was on Mo or a silicide.", "In all 26 whole reactions that were checked against tabulated enthalpies (of metal halides, carbonyls and RuO₄), all four methods put the way from the gaseous precursor to the film too far uphill, by a mean 1.6 to 1.9 eV a molecule (47% to 57% of the mean size). Their spread doesn't show this error, and how it's shared among the steps is unknown.", "That check is of clean faces. Among spectators only two values were checked, water's binding among O on Ru and CO's barrier to burning among O on Rh (with 0.44 of a layer, against the measured 0.5), and the mean absolute error was 0.18 eV (20% of the mean size) in rev-vdW-DF2, 0.33 (37%) in r²SCAN+rVV10, 0.18 (21%) in optB88-vdW and 0.27 (30%) in RPBE. These are too few for a pass.", "A lower arrangement may exist. A fragment that is no step's reactant has seldom had such a start.", "Of 161 random states and tops on covered faces, a search twice as long from another seed found one lower by over 0.1 eV for 29 (18%), by 1.12 eV at most, and only a higher one for 25. It found one for 1 of the 2 that had none.", "In 14 random cases with no spin in the narrower cells, VASP's r²SCAN+rVV10 gave the saddles' heights over their two ends within 0.008 eV of this program's on average (1.0% of their mean size), and 0.04 eV at worst."], "outcome": "The top is a saddle that was converged on DFT's forces, with a negative curvature along its mode. DFT relaxations from its two sides gave the structures before and after it. Those could stop at 0.05 eV/Å, so either may be a shelf and no true minimum.", "top_above_the_reactants_eV": {"covered": {"rev-vdW-DF2": 0.51, "r²SCAN+rVV10": 0.51, "optB88-vdW": 0.6, "RPBE": 1.5, "range": "0.99 eV, 127% of their mean size (0.09 eV without RPBE)"}, "clean": {"rev-vdW-DF2": 0.16, "r²SCAN+rVV10": 0.27, "optB88-vdW": 0.16, "RPBE": 0.19}}, "top_above_the_free_molecule_eV": {"covered": {"rev-vdW-DF2": -0.47, "r²SCAN+rVV10": -0.9, "optB88-vdW": -0.55, "RPBE": 1.88, "range": "2.78 eV, 293% of their mean size (0.43 eV without RPBE)", "signs": "differ, but only by RPBE's"}, "clean": {"rev-vdW-DF2": -2.59, "r²SCAN+rVV10": -3.14, "optB88-vdW": -2.71, "RPBE": -1.54}}, "rise_of_the_top_from_the_clean_face_eV": {"rev-vdW-DF2": 2.11, "r²SCAN+rVV10": 2.24, "optB88-vdW": 2.16, "RPBE": 3.42, "range": "1.31 eV, 53% of their mean size (0.13 eV without RPBE)", "signs": "agree"}, "entrance": "PET-MAD pressed the molecule through the layer onto the slab and lifted it off in several ways, and DFT relaxed only the highest point of the lowest one or two, with the height of its centre held and springs that keep its bonds from stretching far, which can raise it. A point whose layer then moved by over 0.8 Å is passed over, so the easiest way in may be lower. It lay 4.0 Å from the slab, and at -0.22 eV against the free molecule in rev-vdW-DF2. So no clear barrier over the gas was seen, but the potential may hide one further in. The layer moved by up to 0.3 Å in that relaxation, so a point further in may lie higher.", "rates": {"about": "By transition-state theory, at kT/h over the highest in free energy of the top and the two sides, with no tunnelling, diffusion or count of equivalent paths. Where two fragments meet, a constant is per site, and is to be multiplied by both coverages. The adsorbate's atoms vibrate harmonically on a rigid slab, with imaginary modes and those under 50 cm⁻¹ raised to that, which understates the entropy of what is loosely bound. They leave out the layer's own vibrations and the entropy of its arrangements. The products apart have no energy here, so no rise to them is counted.", "°C": [200, 300, 400], "forward": {"rev-vdW-DF2_zero_point_change_to_the_top_eV": 0.0, "rev-vdW-DF2_prefactor_over_the_top_at_300_°C_per_s": "2.7e+11", "log10_rate_constant_per_s": {"rev-vdW-DF2": [6.0, 7.0, 7.6], "r²SCAN+rVV10": [6.0, 7.0, 7.6], "optB88-vdW": [5.0, 6.1, 6.9], "RPBE": [-4.6, -1.8, 0.2], "range": [10.6, 8.8, 7.4], "range_without_RPBE": [1.0, 0.9, 0.7]}}, "from_the_gas": {"about": "Of an ideal gas that is trapped at every collision, and then either leaves or takes this step, on 15 sites a nm². It assumes a free way to where the path begins, which may be a ready hole in the layer, so the real chance may be orders of magnitude lower.", "collisions_per_site_and_s_at_10_Pa": [5800.0, 5300.0, 4900.0], "log10_chance_per_collision_if_the_way_in_is_free": {"rev-vdW-DF2": [-2.0, -2.7, -3.2], "r²SCAN+rVV10": [0.0, 0.0, -0.3], "optB88-vdW": [-1.2, -2.0, -2.6], "RPBE": [-27.1, -23.4, -20.8], "range": [27.1, 23.4, 20.5], "range_without_RPBE": [2.0, 2.7, 2.9]}}}, "in_rev-vdW-DF2": {"apart": {"MoF5*": "F to 1 Si; Mo to a spectator's I"}, "along_the_path": {"before": {"eV_against_the_top_on_the_structures_mesh": -0.31, "parting_Mo1–F2_Å": 2.21, "bonded": "Mo to 1 Mo and 2 Si; F to 1 Si (×3)"}, "top": {"eV_against_the_top_on_the_structures_mesh": 0.0, "parting_Mo1–F2_Å": 2.52, "bonded": "Mo to 1 Mo and 3 Si; F to 1 Si (×3)"}, "after": {"eV_against_the_top_on_the_structures_mesh": -0.42, "parting_Mo1–F2_Å": 3.16, "bonded": "Mo to 1 Mo and 3 Si; F to 1 Si (×3)"}}, "at_the_top": {"bonds_to_the_slab_Å": {"Mo1–Mo(s)": [2.6], "Mo1–Si(s)": [2.78, 2.88, 2.89], "F2–Si(s)": [1.68], "F3–Si(s)": [1.81], "F6–Si(s)": [1.68]}, "own_bonds_Å": {"Mo1–F2": 2.52, "Mo1–F3": 2.06, "Mo1–F4": 1.89, "Mo1–F5": 1.87, "Mo1–F6": 2.34}, "bader_charge_e": -1.98, "bader_charges_e": {"Mo1": 1.72, "F2": -0.87, "F3": -0.8, "F4": -0.57, "F5": -0.61, "F6": -0.85}, "work_function_eV": {"the_layer_alone": 5.22, "with_it": 5.28}, "moment_of_the_cell_μB": 0.58, "wavenumbers_cm-1": "114i 98 111 115 124 137 165 179 199 213 233 239 336 433 532 539 600 627", "to_the_nearest_spectators_Å": ["F5–I(l) 3.01", "F3–I(l) 3.04", "F2–I(l) 3.32"], "structure_Å": "Mo1 0.00 0.00 1.10; F2 1.80 -1.76 1.06; F3 1.81 0.98 1.29; F4 0.42 -0.62 2.83; F5 -1.70 0.61 1.58; F6 -1.22 -1.99 1.33; Mo(s) 0.15 -0.39 -1.47; Si(s) -0.63 2.00 -0.73; Si(s) 2.32 0.77 -0.44; Si(s) -1.13 -2.22 -0.34; Si(s) 2.46 -1.56 -0.48; I(l) -4.06 2.43 1.18; I(l) 2.72 3.87 1.13; I(l) 4.83 -2.37 2.29"}}, "notes": ["MoF5* is bound differently on the clean face (Mo to 1 Mo and 2 Si; F to 1 Si (×3)), so the two faces' values are of unlike states.", "Past the top further bonds part, to give MoF3* + 2 F*, so the path doesn't end at the equation's products.", "In RPBE the reactant lies above the free molecule at this structure, so barriers and rates from that state mean little there."], "doubts": ["Some of these results are doubtful; see the notes after them."], "notes_on_the_results": {"doubts": ["MoF5*, with the layer, moves an atom of the slab by about 0.93 Å, so it doesn't simply lie on the face as that was cut.", "The top, with the layer, moves an atom of the slab by about 0.96 Å, so it doesn't simply lie on the face as that was cut."]}, "run_times": ["a search for a fragment's layers with the learned potential PET-MAD (102 atoms): 2,400 s on 16 vCPUs (AMD EPYC).", "anneals by molecular dynamics, and relaxations with a learned potential, and not DFT (91 atoms): 99 s on one shared H100.", "relaxations with a learned potential, and not DFT (91 atoms): 2 s on one shared H100.", "rev-vdW-DF2 relaxation of a slab in our DFT code, 5 runs (91 atoms): 82 to 123 s each on 16 vCPUs (AMD EPYC).", "rev-vdW-DF2 single point on a slab in our DFT code, with a search for lower electronic states, 3 runs (91 to 97 atoms): 75 to 340 s each on 16 vCPUs (AMD EPYC, Intel Xeon).", "a search for a fragment's poses with the learned potential PET-MAD (90 atoms): 601 s on 16 vCPUs (AMD EPYC).", "a search for a step's saddles with the learned potential PET-MAD, 2 runs (90 to 97 atoms): 880 to 1,236 s each on 16 vCPUs (AMD EPYC, Intel Xeon).", "a search for a fragment's poses among spectators with the learned potential PET-MAD (97 atoms): 1,313 s on 16 vCPUs (AMD EPYC).", "rev-vdW-DF2 search for a saddle and its ends in our DFT code, with the learned potential PET-MAD choosing the steps (97 atoms): 1,158 s on 16 vCPUs (Intel Xeon).", "r²SCAN+rVV10 single point on a slab in our DFT code, with a search for lower electronic states, 2 runs (91 to 97 atoms): 192 to 624 s each on 16 vCPUs (AMD EPYC).", "optB88-vdW single point on a slab in our DFT code, with a search for lower electronic states, 2 runs (91 to 97 atoms): 60 to 1,014 s each on 16 vCPUs (AMD EPYC, Intel Xeon).", "RPBE single point on a slab in our DFT code, with a search for lower electronic states, 2 runs (91 to 97 atoms): 61 to 279 s each on 16 vCPUs (AMD EPYC).", "rev-vdW-DF2 force constants of an adsorbate by finite differences in our DFT code (97 atoms): 679 s on 16 vCPUs (AMD EPYC)."]}